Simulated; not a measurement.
{"formula": "C10H10N5O6V", "space_group": "P-1", "property": "relaxed structure and formation energy", "method": {"name": "r²SCAN+rVV10", "program": "dft", "known_error": "On molecular and organic crystals with hydrogen in our tests, none with a Hubbard U, it put 14 formation energies 0.1 eV per atom below their measured enthalpies, and made volumes 5% too small, on average. Its competing phases and elements may have used any of our builds. Put on one zero, their energies agreed within 0.13 meV per atom in nine of ten, but about one magnetic run in fifty ended in another state."}, "notes": ["The hull is built from a list of measured and predicted phases of these elements, in the same method. Most of those were relaxed by a learned potential and then loosely by DFT, which in a few left the potential's cell as it was.", "In our tests the cohesive energies of 22 transition metals missed by 0.4 eV per atom on average, and a compound carries its elements' errors in proportion.", "The formation energy leaves out zero-point energy, which matters with so much hydrogen, and in our tests those of compounds rich in N–H bonds lay 0.06 to 0.19 eV per atom below their measured enthalpies.", "The cohesive energy is relative to free atoms, and not to free molecules.", "An organic compound can lie far above the hull and still keep, since its bonds change only over high barriers.", "The groups are judged by their atoms' distances, and leave out bonds to metals.", "A label such as C1 counts that element's sites, in the structure's order.", "The formation energy is relative to bcc V, graphite, O₂ molecules, N₂ molecules and H₂ molecules.", "Our list of phases has no other structure of this formula, so none was compared.", "In a crystal of molecules, the gap in r²SCAN+rVV10 was typically 35 to 45% narrower than by G₀W₀ in our tests."], "structure": {"cell": {"a": 7.684, "b": 8.076, "c": 12.074, "alpha": 75.02, "beta": 85.2, "gamma": 65.04}, "sites": [["V", "2i", 0.1457, 0.0159, 0.2135], ["C", "2i", 0.2129, 0.8047, 0.4509], ["C", "2i", 0.2321, 0.4119, 0.7675], ["C", "2i", 0.2276, 0.2622, 0.3694], ["C", "2i", 0.2346, 0.975, 0.4626], ["C", "2i", 0.2503, 0.1265, 0.8729], ["C", "2i", 0.253, 0.2917, 0.4746], ["C", "2i", 0.2633, 1.0037, 0.5671], ["C", "2i", 0.4232, 0.3287, 0.7376], ["C", "2i", 0.4266, 0.1566, 0.1054], ["C", "2i", 0.4424, 0.0447, 0.8463], ["O", "2i", 0.0749, 0.8275, 0.7842], ["O", "2i", 0.1486, 0.9121, 0.1141], ["O", "2i", 0.1679, 0.8127, 0.3475], ["O", "2i", 0.2355, 0.6721, 0.5337], ["O", "2i", 0.2469, 0.2001, 0.1267], ["O", "2i", 0.4888, 0.2696, 0.0488], ["N", "2i", 0.1467, 0.312, 0.8358], ["N", "2i", 0.1882, 0.6321, 0.0129], ["N", "2i", 0.2196, 0.1031, 0.3644], ["N", "2i", 0.273, 0.1621, 0.573], ["N", "2i", 0.4724, 0.8536, 0.2206], ["H", "2i", 0.0727, 0.6198, 0.0583], ["H", "2i", 0.1521, 0.695, 0.9268], ["H", "2i", 0.1506, 0.5627, 0.7372], ["H", "2i", 0.1815, 0.0435, 0.9275], ["H", "2i", 0.2214, 0.7217, 0.0457], ["H", "2i", 0.2123, 0.3671, 0.2893], ["H", "2i", 0.2562, 0.423, 0.4795], ["H", "2i", 0.2733, 0.8986, 0.6463], ["H", "2i", 0.3026, 0.5012, 0.0229], ["H", "2i", 0.4913, 0.4108, 0.6815]], "relaxed_in": "r²SCAN+rVV10", "before_relaxation": {"source": "a measured one from the Crystallography Open Database", "space_group": "P-1", "cell": {"a": 7.899, "b": 8.159, "c": 12.315, "alpha": 74.52, "beta": 85.17, "gamma": 64.6}, "sites": [["V", "2i", 0.1562, 0.0186, 0.2138], ["C", "2i", 0.2148, 0.8023, 0.4473], ["C", "2i", 0.2276, 0.4029, 0.7641], ["C", "2i", 0.2348, 0.2544, 0.3733], ["C", "2i", 0.2352, 0.9706, 0.4611], ["C", "2i", 0.2531, 0.1183, 0.8692], ["C", "2i", 0.2575, 0.2781, 0.4779], ["C", "2i", 0.2596, 0.9955, 0.565], ["C", "2i", 0.4146, 0.3243, 0.737], ["C", "2i", 0.428, 0.1619, 0.1069], ["C", "2i", 0.4406, 0.0398, 0.8448], ["O", "2i", 0.0588, 0.8236, 0.7861], ["O", "2i", 0.1549, 0.9192, 0.116], ["O", "2i", 0.1758, 0.8118, 0.3452], ["O", "2i", 0.2341, 0.6714, 0.5281], ["O", "2i", 0.254, 0.2045, 0.1269], ["O", "2i", 0.4881, 0.2742, 0.0525], ["N", "2i", 0.1461, 0.3027, 0.831], ["N", "2i", 0.1873, 0.6373, 0.0161], ["N", "2i", 0.2251, 0.0988, 0.3652], ["N", "2i", 0.2722, 0.1493, 0.5738], ["N", "2i", 0.4778, 0.8575, 0.2205], ["H", "2i", 0.094, 0.627, 0.06], ["H", "2i", 0.156, 0.686, 0.9433], ["H", "2i", 0.1566, 0.5307, 0.7343], ["H", "2i", 0.2, 0.0416, 0.9131], ["H", "2i", 0.221, 0.712, 0.043], ["H", "2i", 0.2264, 0.3478, 0.3083], ["H", "2i", 0.2626, 0.3886, 0.481], ["H", "2i", 0.2675, 0.9026, 0.6301], ["H", "2i", 0.284, 0.523, 0.0243], ["H", "2i", 0.4654, 0.3992, 0.6886]]}}, "values": {"formation_energy_eV_per_atom": -0.521, "energy_above_hull_meV_per_atom": 200, "cohesive_energy_eV_per_atom": 5.1, "band_gap_eV": 2.78, "gap_is_direct": false, "least_direct_gap_eV": 2.82, "density_g_per_cm3": 1.76, "volume_Å3_per_atom": 10.25, "magnetic_order": "none", "covalent_groups_of_non_metals_per_formula_unit": {"C5H3N2O2": 2, "NH4": 1}, "dimensions_of_bonding": 0, "is_polar": false, "nearest_neighbours_Å": {"N–H": 1.03, "C–H": 1.08, "C–O": 1.22, "C–N": 1.32, "V–O": 1.62}, "neighbours": {"V": "4 O (2 at 1.62 to 1.64 and 2 at 1.94 to 1.99 Å, the nearest two 106° apart) and 2 N at 2.29 and 2.31 Å [VO₄N₂ octahedron, uneven bonds, angles 74 to 106°]", "C1 and C9": "2 O at 1.22 to 1.30 Å (124° apart) and 1 C at 1.49 to 1.50 Å", "C2, C3, C5, C6, C7 and C8": "1 H at 1.08 to 1.09 Å, 1 N at 1.32 to 1.34 Å and 1 C at 1.39 Å (N–C–C 120 to 122°)", "C4 and C10": "1 N at 1.33 Å and 2 C at 1.39 to 1.50 Å", "O1 and O2": "1 V at 1.62 to 1.64 Å", "O3 and O5": "1 C at 1.29 to 1.30 Å and 1 V at 1.94 to 1.99 Å (C–O–V 124 to 125°)", "O4 and O6": "1 C at 1.22 to 1.23 Å", "N1 and N4": "2 C at 1.33 to 1.34 Å (117° apart)", "N2": "4 H (2 at 1.03 and 2 at 1.04 Å)", "N3 and N5": "2 C at 1.32 to 1.33 Å (118° apart) and 1 V at 2.29 to 2.31 Å", "H1": "1 N at 1.03 Å, facing 1 N at 2.00 Å (N–H···N 156°)", "H2, H5 and H9": "1 N at 1.03 to 1.04 Å, facing 1 O at 1.77 to 1.79 Å (N–H···O 150 to 175°)", "H3, H4, H6, H7, H8 and H10": "1 C at 1.08 to 1.09 Å"}, "lowest_mixture_of_other_formulas": [{"formula": "NH4CH2O2N", "space_group": "Ibam", "share_of_atoms": 0.387, "formation_energy_eV_per_atom": -0.731, "structure_is_from": "the Materials Project"}, {"formula": "C", "share_of_atoms": 0.259}, {"formula": "NH4HCO3", "space_group": "Pccn", "share_of_atoms": 0.182, "formation_energy_eV_per_atom": -0.965, "structure_is_from": "the Materials Project"}, {"formula": "V3O5(OH)", "space_group": "P2_1/c", "share_of_atoms": 0.104, "formation_energy_eV_per_atom": -2.485, "structure_is_by_analogy": true}, {"formula": "N2", "space_group": "P4_2/mnm", "share_of_atoms": 0.068, "formation_energy_eV_per_atom": -0.047, "structure_is_from": "the Materials Project"}], "energy_above_that_mixture_meV_per_atom": 200}, "measured": ["Measured at an unlisted temperature: a = 7.899 Å, b = 8.159 Å, c = 12.315 Å, α = 74.52°, β = 85.17° and γ = 64.60° (New J. Chem., 2017; COD 7055883). The relaxed volume is 5.0% smaller. In the measured cell, the relaxed fractional coordinates put every atom but H within 0.15 Å of its measured place, and every H within 0.26 Å. A measured place of H is often rough, above all where it was found with X-rays, which hardly see H and put it too near the atom that it is bonded to."], "notes_on_the_results": {"notes": ["DFT reaches this structure both by itself and after a learned potential has taken the relaxation's first steps. No distortion of lower symmetry was looked for, except any that an order of spins or orbitals brings, so the crystal may be unstable against one.", "Its volume ends 5% smaller than in the measured structure from which it began. The calculation leaves out thermal and zero-point expansion.", "The strongest bonds, judged by their lengths, form separate VC₁₀O₆N₄H₆ and NH₄ groups, and the shortest contact between those is O–H at 1.77 Å. Between atoms other than H it is O–N at 2.74 Å.", "No moments survive from a start with parallel spins.", "The band gap is indirect, from the zone-boundary point k = (0.5, 0.5, 0.5) to the zone-boundary point k = (0, 0.5, 0). The least direct gap lies at the zone-boundary point k = (0, 0.5, 0). Here k is in the reciprocal axes of the conventional cell."]}, "run_times": {"relaxation_and_ground_state": ["The learned potential PET-OMat, first guess at the structure, which DFT may not use (64 atoms): 31 s on 4 vCPUs (Intel Xeon).", "r²SCAN+rVV10 single point, 2 runs (64 atoms, 18 k-points, spin-polarised): 21 to 25 s each on 16 vCPUs.", "r²SCAN+rVV10 relaxation, 5 runs (64 atoms): from 12 s (12 k-points, 6 steps) to 89 s (18 k-points, 14 steps) on 16 vCPUs, summing to 2.7 min.", "r²SCAN+rVV10 single point with band energies, 2 runs (64 atoms, 18 k-points): 42 s (bands at 59 k-points) and 51 s (bands at 95 k-points) on 16 vCPUs (Intel Xeon).", "Together these used 82 vCPU-minutes."]}}